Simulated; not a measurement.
{"formula": "Ba4CeMn3O12", "space_group": "R-3m", "property": "band gap", "method": {"name": "HSE06, without phonons or spin–orbit coupling", "program": "dft", "known_error": "In our tests on 44 magnetic insulators of 3d metals, HSE06 missed the measured gap, mostly an edge of absorption, by 0.7 eV on average, and was usually too wide."}, "notes": ["Whether the gap is direct is judged in the zone of the magnetic cell, which is twice as large as the crystal's primitive cell and folds its bands.", "Excitations within a partly filled d shell can absorb light far below this gap.", "The remaining notes are on the crystal's structure and ground state.", "r²SCAN+U can choose the wrong magnetic order, or give one to a crystal that really has none."], "values": {"band_gap_eV": 3.79, "gap_type": "indirect, but nearly direct", "least_direct_gap_eV": 3.81, "sizes_of_the_largest_moments_within_atomic_spheres_μB": {"Mn": 2.58}}, "structure": {"cell": {"a": 5.815, "c": 28.768}, "sites": [["Ba", "6c", 0, 0, 0.1311], ["Ba", "6c", 0, 0, 0.2816], ["Ce", "3a", 0, 0, 0], ["Mn", "3b", 0, 0, 0.5], ["Mn", "6c", 0, 0, 0.4133], ["O", "18h", 0.1463, 0.8537, 0.4581], ["O", "18h", 0.1558, 0.8442, 0.6218]], "relaxed_in": "r²SCAN+U (U = 1 eV on Ce and 1.7 eV on Mn)", "starting_structure": "a measured one from the Crystallography Open Database"}, "ground_state": {"method": "r²SCAN+U", "program": "dft", "energy_above_hull_meV_per_atom": 0, "band_gap_eV": 2.5, "magnetic_order": "antiferromagnetic"}, "run_times": {"this_property": ["HSE06 single point with band energies (40 atoms, 12 k-points, bands at 5 k-points, spin-polarised): 8.0 min on 32 vCPUs (AMD EPYC)."]}}